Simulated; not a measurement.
{"formula": "Bi2MgHfO6", "space_group": "P2_1/c", "property": "Bader charges", "method": {"name": "r²SCAN, with Bader's analysis of the density", "program": "our DFT code", "known_error": "In our tests on over 100 crystals, our DFT code's and VASP's mean charges of an element differed by 0.01 e in the median, and by about 0.3 e at most, in perchlorates, where our DFT code's match a calculation with all the electrons."}, "notes": ["A Bader charge is not an oxidation state: in a salt it's usually smaller, and in an alloy it also counts how the atoms share the space.", "Our own script averages the atoms' charges, and gives any maximum of the density on a bond between two like atoms of a non-metal or metalloid to those atoms.", "The values leave out spin–orbit coupling.", "The remaining notes are on the crystal's structure and ground state.", "With spin–orbit coupling a gap in r²SCAN is usually too narrow, so it needn't be nearer the real one than the gap without."], "structure": {"cell": {"a": 5.535, "b": 5.847, "c": 9.692, "beta": 124.5}, "sites": [["Bi", "4e", 0.241, 0.0409, 0.7506], ["Mg", "2a", 0, 0, 0], ["Hf", "2d", 0.5, 0, 0.5], ["O", "4e", 0.1339, 0.1878, 0.4473], ["O", "4e", 0.2653, 0.6951, 0.4455], ["O", "4e", 0.3642, 0.0343, 0.2507]], "relaxed_in": "r²SCAN", "starting_structure": "a calculated one from the Alexandria database"}, "values": {"mean_charges_e": {"Bi": 1.92, "Mg": 1.77, "Hf": 2.67, "O": -1.38}, "mean_basin_volumes_Å3": {"Bi": 17.1, "Mg": 4.8, "Hf": 9.8, "O": 13.4}}, "ground_state": {"method": "r²SCAN", "program": "our DFT code", "energy_above_hull_meV_per_atom": 48, "magnetic_order": "none"}, "notes_on_the_results": {"notes": ["The remaining notes are on the crystal's structure and ground state.", "Without spin–orbit coupling, a wide gap in r²SCAN of an oxide of Bi is typically within about 10% of the measured edge of absorption."]}, "run_times": {"this_property": ["Our DFT code, r²SCAN single point with Bader charges (20 atoms, 150 k-points): 13 s on 16 vCPUs (AMD EPYC)."]}}